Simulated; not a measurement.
{"formula": "Ca2PaRh2", "space_group": "C2/c", "property": "electric field gradients and quadrupole couplings", "method": {"name": "r²SCAN", "program": "dft", "known_error": "In our tests on 74 crystals, 83 quadrupole couplings of various elements lay typically 10% from the measured ones, and within 25% four times in five, though small ones can be far off."}, "notes": ["The gradients are for atoms at rest. Vzz is the tensor's principal value of largest size. A coupling is the size of eQVzz/h, for the isotope's tabulated quadrupole moment Q (Stone, IAEA, INDC(NDS)-0833, 2021).", "Spin–orbit coupling is left out, which can move the gradients at and beside Pa. In our tests it moved some heavy elements' by next to nothing, and Bi's in Bi₂Se₃ by over half.", "The remaining notes are on the crystal's structure and ground state.", "Few compounds of Pa have been made, so a missing competing phase is likelier than usual.", "DFT can miss strong correlation in the 5f bands of protactinium, so the real states at the Fermi level may be quite different."], "caution": "Some of these results are doubtful; see the notes after them.", "structure": {"cell": {"a": 10.899, "b": 6.501, "c": 7.146, "beta": 97.35}, "sites": [["Ca", "8f", 0.1524, 0.1072, 0.1461], ["Pa", "4e", 0, 0.5711, 0.25], ["Rh", "8f", 0.1433, 0.3509, 0.5186]], "relaxed_in": "r²SCAN", "starting_structure": "a calculated one from the Alexandria database"}, "values": {"sites": {"Ca": {"Vzz_1e21_V_per_m2": -3.02, "asymmetry": 0.53, "Vzz_axis": "at 59° to its shortest bond (to Rh)", "isotope": "43Ca", "quadrupole_coupling_size_MHz": 2.98, "highest_NQR_line_MHz": 0.62}, "Pa": {"Vzz_1e21_V_per_m2": null}, "Rh": {"Vzz_1e21_V_per_m2": 10.2, "asymmetry": 0.83}}}, "ground_state": {"method": "r²SCAN", "program": "dft", "energy_above_hull_meV_per_atom": 0, "magnetic_order": "none"}, "notes_on_the_results": {"notes": ["In 10²¹ V/m², Vzz comes out as +30.0 (asymmetry 0.22) at Pa. That isn't given as a value, since the f shell may be partly filled, and this calculation can't be relied on for which of its orbitals are filled.", "At Rh, a coarser mesh of k-points may change the gradient by up to a quarter, or by 0.04 × 10²¹ V/m² where it is small.", "Where the asymmetry is near 1, Vzz's sign and axis say little."]}, "run_times": {"this_property": ["r²SCAN single point with electric field gradients, 2 runs (10 atoms): 1.7 min (800 k-points) and 2.6 min (1,690 k-points) on 16 vCPUs (Intel Xeon)."]}}